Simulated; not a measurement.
{"material": "amorphous B₃₉H₃₇N₂₄ at 2.572 g/cm³", "family": "covalent amorphous films", "design": {"base": "B", "second": "H", "second_percent": 37, "third": "N", "third_percent": 24, "fourth": null, "fourth_percent": 0, "packing": 103}, "nominal_atomic_percent": {"B": 39.0, "H": 37.0, "N": 24.0}, "method": "One cell of this glass, which learned potentials quenched from the melt and DFT then relaxed. One cell's values scatter about the glass's. Springs hindered gas molecules from forming while it was hot, and where there is Si they also hinder any O from bonding to C or H. The density is an input. So fast a quench leaves far more dangling bonds than a real film has, and the composition may really crystallise or unmix. VASP then calculated the cells in r²SCAN+rVV10 at one k-point, without spin. A cell counts as relaxed if no force is over 0.15 eV/Å. A learned potential proposes how the ions follow a strain or a field, and directions in which it slides are pinned. That can leave one cell's modulus a fifth too high. The moduli are Voigt's averages, an upper bound. Neighbours are counted within 0.4 Å of the sum of their covalent radii but not across four-membered rings, and their means are over the atoms other than hydrogen. The mean bond length averages each kind of bond's median, and leaves out bonds to hydrogen. The formation energy is from the elements' crystals and molecules, whose runs had their own cutoff and k-meshes, with no correction. The electrons' responses are plain r²SCAN's. The spectrum is of independent electrons on a finer mesh, with the empty bands raised by HSE06's shift. The index is at 633 nm, from ε∞ in a finite field, with that spectrum's dispersion. A defect's absorption can pull a cell's index below √ε∞.", "check_against_measurements": {"summary": "Against measurements on deposited films, at their measured densities, this method's mean error, and its root-mean-square error in a change, were: Young's modulus 15% high and 31% (9 cases, and 4 with no value); index 31% high and 76% (10 cases, and 7 with no value); dielectric constant κ 4% low and 23% (13 cases, and 1 with no value). Over amorphous materials of all sorts, they were 1% high and 2% for 50 bond lengths, and 1% high and 13% for 53 coordination numbers. The index did no better than predicting no change. No formation energy or thermal conductivity was compared.", "properties": {"Young's modulus": {"bar": "missed, with an error in a change of 31%, against a bar of 22% and 143% for predicting no change", "least_change_taken_as_resolved": "37%"}, "dielectric constant κ": {"bar": "missed, with an error in a change of 23%, against a bar of 15% and 40% for predicting no change", "least_change_taken_as_resolved": "27%"}, "mean bond length": {"bar": "missed, with an error in a change of 2.7% among films, against a bar of 2% and 22% for predicting no change", "least_change_taken_as_resolved": "4%"}, "mean coordination number": {"bar": "missed, with an error in a change of 13% (15% among films), against a bar of 10% and 69% for predicting no change", "least_change_taken_as_resolved": "17%"}}, "failed": {"refractive index": "an error in a change of 76%, against a bar of 3.5% and 18% for predicting no change"}}, "atoms_in_the_cell": {"B": 53, "H": 50, "N": 33}, "density_g_per_cm3": 2.572, "youngs_modulus_gpa": 383.744, "mean_coordination": 4.407, "mean_bond_length_angstrom": 1.609, "formation_energy_ev_per_atom": -0.283, "pressure_gpa": 26.305, "bulk_modulus_gpa": 252.433, "shear_modulus_gpa": 153.912, "failures": [], "structure_from_the_learned_potential": {"cubic_cell_side_angstrom": 8.883, "positions_angstrom": {"B": [[2.329, 4.053, 5.459], [6.18, 8.215, 8.724], [0.962, 6.582, 1.829], [6.189, 3.121, 7.759], [0.169, 1.32, 7.243], [6.804, 2.338, 6.08], [8.029, 0.975, 4.33], [4.885, 8.423, 6.62], [4.126, 2.579, 2.767], [6.216, 4.079, 3.34], [8.793, 0.721, 0.846], [8.684, 7.438, 4.413], [7.182, 5.047, 4.277], [7.726, 7.427, 6.404], [4.431, 7.101, 7.405], [7.665, 5.491, 8.426], [7.865, 8.137, 7.957], [8.428, 3.004, 0.153], [6.837, 0.027, 6.365], [6.249, 3.101, 1.345], [3.966, 2.923, 0.209], [2.493, 0.879, 8.335], [3.395, 0.092, 2.725], [1.112, 0.795, 3.633], [3.108, 6.527, 6.673], [6.191, 6.027, 0.231], [3.995, 7.098, 0.867], [1.309, 8.681, 1.324], [1.676, 3.126, 8.39], [7.451, 5.986, 2.448], [6.316, 4.856, 7.633], [4.427, 6.712, 3.682], [4.477, 5.931, 2.194], [4.536, 3.221, 5.122], [3.185, 5.499, 1.203], [5.793, 7.277, 4.565], [8.6, 6.675, 7.657], [8.553, 2.848, 2.605], [8.846, 3.674, 6.668], [8.565, 8.391, 2.089], [7.627, 5.526, 6.738], [5.983, 5.369, 1.732], [1.199, 4.664, 0.241], [1.85, 1.989, 1.591], [7.686, 6.996, 0.225], [6.84, 6.256, 5.425], [5.455, 0.916, 4.394], [7.287, 6.716, 3.963], [2.594, 1.392, 5.861], [7.21, 3.838, 6.549], [5.924, 6.895, 2.866], [3.883, 4.991, 3.525], [2.533, 4.547, 7.935]], "H": [[5.041, 8.602, 1.577], [3.014, 6.958, 0.189], [0.379, 4.419, 4.941], [2.406, 3.3, 7.437], [4.936, 4.165, 5.736], [3.491, 1.33, 4.208], [4.275, 5.766, 4.534], [2.016, 5.791, 4.382], [1.546, 7.096, 5.586], [1.877, 8.826, 0.168], [8.2, 4.503, 4.304], [6.684, 0.106, 3.001], [3.906, 4.73, 6.511], [4.913, 1.633, 6.153], [1.599, 8.639, 5.244], [5.411, 1.19, 7.769], [0.44, 2.617, 4.564], [5.347, 5.347, 7.158], [6.229, 0.06, 0.795], [5.956, 4.29, 1.059], [6.74, 1.906, 3.01], [8.526, 7.984, 5.685], [2.459, 3.852, 2.214], [4.185, 2.842, 7.062], [2.191, 7.129, 7.155], [2.438, 7.247, 3.362], [1.632, 7.505, 1.103], [3.265, 6.936, 5.588], [3.503, 0.307, 8.133], [5.456, 7.189, 6.745], [6.051, 7.868, 2.233], [1.67, 8.778, 6.902], [3.625, 0.639, 6.197], [3.133, 8.057, 4.578], [8.172, 5.05, 2.607], [7.715, 0.316, 1.61], [5.589, 6.25, 5.489], [0.289, 3.874, 2.693], [5.007, 1.517, 1.214], [6.885, 3.569, 5.362], [2.204, 2.847, 3.487], [0.527, 5.955, 5.551], [4.507, 4.848, 8.606], [8.346, 4.737, 1.311], [0.868, 6.709, 7.73], [1.605, 5.47, 8.165], [1.178, 6.822, 2.939], [3.803, 0.227, 0.641], [6.939, 1.592, 0.062], [1.774, 4.617, 3.428]], "N": [[0.126, 2.019, 3.794], [2.002, 0.629, 2.331], [8.348, 6.978, 1.594], [3.306, 7.723, 3.631], [2.59, 2.892, 2.543], [2.565, 2.153, 0.252], [4.031, 8.527, 1.455], [5.471, 2.047, 5.407], [2.92, 4.998, 6.574], [1.667, 0.902, 7.085], [6.956, 2.613, 0.102], [3.103, 2.784, 5.486], [0.235, 2.157, 1.31], [0.33, 2.756, 7.77], [5.606, 8.571, 5.268], [8.863, 8.668, 3.592], [0.925, 6.638, 4.918], [2.494, 4.863, 4.103], [0.873, 3.896, 5.651], [1.743, 5.411, 1.384], [8.55, 4.515, 0.314], [1.864, 0.638, 4.844], [6.699, 0.916, 3.608], [7.023, 3.063, 2.571], [3.626, 4.505, 0.121], [4.72, 3.694, 3.633], [4.751, 2.643, 7.875], [5.134, 7.077, 8.745], [8.471, 0.497, 8.313], [4.822, 2.496, 1.413], [5.863, 0.272, 7.514], [4.191, 1.174, 3.48], [7.824, 1.184, 5.929]]}}, "structure_relaxed_by_dft": {"cubic_cell_side_angstrom": 8.883, "positions_angstrom": {"B": [[2.323, 4.083, 5.432], [6.177, 8.19, 8.76], [0.928, 6.493, 1.865], [6.209, 3.058, 7.691], [0.126, 1.306, 7.226], [6.834, 2.311, 6.195], [8.022, 0.985, 4.341], [4.924, 8.365, 6.651], [4.129, 2.599, 2.768], [6.208, 4.145, 3.296], [8.761, 0.728, 0.854], [8.703, 7.418, 4.447], [7.09, 4.865, 4.567], [7.696, 7.374, 6.38], [4.449, 7.1, 7.43], [7.652, 5.467, 8.444], [7.884, 8.137, 7.925], [8.403, 2.997, 0.137], [6.834, 0.01, 6.362], [6.248, 3.118, 1.333], [3.961, 2.931, 0.193], [2.466, 0.907, 8.299], [3.41, 0.117, 2.716], [1.113, 0.798, 3.644], [3.143, 6.549, 6.675], [6.184, 5.971, 0.24], [4.041, 7.076, 0.936], [1.346, 8.668, 1.334], [1.646, 3.138, 8.333], [7.438, 6.026, 2.413], [6.336, 4.815, 7.654], [4.481, 6.722, 3.596], [4.49, 5.865, 2.148], [4.539, 3.23, 5.11], [3.169, 5.473, 1.219], [5.835, 7.378, 4.497], [8.596, 6.648, 7.631], [8.558, 2.852, 2.606], [8.807, 3.608, 6.557], [8.586, 8.385, 2.098], [7.609, 5.534, 6.731], [6.015, 5.282, 1.801], [1.171, 4.668, 0.203], [1.855, 2.0, 1.584], [7.698, 6.998, 0.203], [6.659, 6.239, 5.449], [5.472, 0.968, 4.419], [7.295, 6.691, 4.024], [2.616, 1.425, 5.836], [7.218, 3.927, 6.365], [6.092, 7.046, 2.929], [3.89, 5.008, 3.499], [2.491, 4.562, 7.907]], "H": [[5.052, 8.662, 1.555], [3.021, 6.88, 0.292], [0.37, 4.354, 4.843], [2.367, 3.276, 7.36], [4.901, 4.185, 5.748], [3.489, 1.317, 4.199], [4.386, 5.872, 4.517], [2.052, 5.854, 4.42], [1.502, 7.075, 5.727], [1.789, 8.841, 0.163], [8.16, 4.501, 4.293], [6.658, 0.113, 3.076], [3.879, 4.732, 6.495], [4.911, 1.664, 6.154], [1.732, 8.594, 5.175], [5.436, 1.16, 7.787], [0.464, 2.627, 4.547], [5.342, 5.328, 7.282], [6.276, 0.039, 0.826], [5.973, 4.297, 0.96], [6.766, 2.006, 3.007], [8.499, 8.0, 5.682], [2.435, 3.874, 2.205], [4.152, 2.795, 7.066], [2.232, 7.169, 7.166], [2.458, 7.263, 3.378], [1.714, 7.513, 1.211], [3.311, 6.964, 5.589], [3.427, 0.23, 8.128], [5.46, 7.091, 6.715], [6.182, 7.865, 2.109], [1.669, 8.785, 6.857], [3.614, 0.777, 6.195], [3.216, 8.055, 4.562], [8.233, 5.274, 2.858], [7.714, 0.314, 1.623], [5.595, 5.795, 5.63], [0.295, 3.88, 2.68], [4.991, 1.533, 1.212], [6.604, 3.832, 5.248], [2.202, 2.869, 3.475], [0.561, 5.864, 5.491], [4.453, 4.876, 8.557], [8.335, 4.694, 1.333], [0.868, 6.782, 7.686], [1.517, 5.479, 8.135], [1.172, 6.764, 2.969], [3.789, 0.188, 0.615], [6.917, 1.582, 0.086], [1.781, 4.695, 3.426]], "N": [[0.133, 2.012, 3.79], [2.012, 0.651, 2.32], [8.372, 6.987, 1.562], [3.342, 7.735, 3.604], [2.585, 2.917, 2.531], [2.537, 2.16, 0.222], [4.047, 8.528, 1.447], [5.496, 2.083, 5.425], [2.896, 5.021, 6.567], [1.626, 0.899, 7.084], [6.942, 2.603, 0.097], [3.098, 2.815, 5.46], [0.234, 2.15, 1.292], [0.286, 2.765, 7.733], [5.584, 8.601, 5.294], [8.871, 8.64, 3.584], [0.956, 6.648, 4.981], [2.511, 4.923, 4.101], [0.877, 3.871, 5.582], [1.715, 5.379, 1.381], [8.544, 4.502, 0.34], [1.905, 0.631, 4.82], [6.71, 0.946, 3.643], [7.034, 3.066, 2.564], [3.59, 4.515, 0.097], [4.707, 3.71, 3.636], [4.74, 2.622, 7.877], [5.15, 7.05, 8.797], [8.46, 0.49, 8.336], [4.815, 2.514, 1.409], [5.895, 0.227, 7.558], [4.202, 1.197, 3.472], [7.836, 1.14, 5.965]]}}, "run_times": ["melt and quenches on learned NEPs in LAMMPS, and an anneal on PET-MAD-S 1.6, 6 runs (134 to 138 atoms): 5,351 to 5,568 s each on 4 vCPUs (Intel Xeon).", "r²SCAN+rVV10 relaxation in VASP, 6 runs (134 to 138 atoms): 456 to 1,006 s each on 16 vCPUs (AMD EPYC, Intel Xeon).", "r²SCAN response to a field in VASP, 4 runs (134 to 138 atoms): 440 to 648 s each on 16 vCPUs (AMD EPYC, Intel Xeon).", "r²SCAN+rVV10 force constants in VASP, 4 runs (134 to 138 atoms): 683 to 811 s each on 16 vCPUs (AMD EPYC, Intel Xeon).", "r²SCAN+rVV10 elastic constants in VASP, 6 runs (134 to 138 atoms): 598 to 942 s each on 16 vCPUs (AMD EPYC, Intel Xeon).", "HSE06 levels in VASP, 4 runs (134 to 138 atoms): 65 to 89 s each on 16 vCPUs (AMD EPYC, Intel Xeon).", "r²SCAN optical spectrum in VASP, 4 runs (134 to 138 atoms): 219 to 504 s each on 16 vCPUs (AMD EPYC, Intel Xeon)."]}